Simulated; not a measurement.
{"series": "Guests put into the same voids of amorphous Ti₃₅Al₁₅N₅₀, in which only the guest changes", "guest": "Mo", "host": "amorphous Ti₃₅Al₁₅N₅₀", "what": "One extra Mo atom, put in turn into each cell's roomiest void and the roomiest that lies 4.5 Å or more from that, and the lowest way that was found out of the place in which it comes to rest. That can be the site of a host atom, which it has pushed away. These are single hops, often uphill or with neighbours moving too, and not a path across the film.", "method": "Plane-wave PAW DFT in our DFT code, in neutral cells at the host's own lattice, with a Gaussian smearing of 0.1 eV and no vibrational terms. r²SCAN relaxed the atoms to about 0.025 eV/Å, and ran climbing-image elastic bands to 0.06, at the one k-point (¼, ¼, ¼) and without the program's default test that a top has only one unstable direction. Its energies are single points with a search for lower electronic states, on a shifted 2×2×2 mesh, with a smooth cutoff centred on 510 eV, and are extrapolated to no smearing. PBEsol and RPBE have the same structures, scaled to the host's volume in that functional, with no relaxation or search of their own, so a very low barrier can come out negative. They start from r²SCAN's state, or for a foreign guest from V to Ni afresh, with a moment on it.", "search": "The learned potential PET-MAD-S 1.6 let the guest fall, up to six times, to any lower state that it found within 2 Å or behind a barrier under 0.3 eV. It then pulled it in up to 16 directions until it rested in a well 2 Å or more away, and relaxed up to six of those paths. r²SCAN ran up to four of the lowest. From r²SCAN's start, another learned potential then made bands to up to 32 points around the guest, and r²SCAN ran up to three of the lowest. Where r²SCAN met a lower start, both searches proposed again from there, for up to six rounds in all. r²SCAN's lowest band from the last start that moves the guest 1.8 Å or more is given, with any that ends in a well preferred.", "definitions": "The solution energy is the cell's with the guest, less the host's and that of an atom of the guest's element. Where the host relaxed to a lower state once the guest was taken out, that state is the reference (host_settled_by_eV). The barrier is the path's top over its start, and the top over the element is the sum of those two. Any settling of the glass along the path counts in its top and end. An element's reference is its crystal, relaxed in each functional: body-centred cubic Mo. A rate is (kT/h) exp(−barrier/kT), with that prefactor assumed, for a guest that is already at the start. It ignores the hop back, and so is no rate of diffusion. Neighbours lie within 0.45 Å of the sum of the two covalent radii. Charges and volumes are Bader's, and are null where the program warned of unstable basins at or beside the guest, and for Be, whose charges proved erratic. Moments are Hirshfeld's, and in a host that is otherwise no magnet a small one on the cell alone may be an artefact. atoms_near lists those within 3.6 Å of the guest, by their x, y and z from it in Å. band is at the one k-point, and gives each image's distance of the guest from its start in Å, and its energy in eV. Of the other bands, an unfinished one was usually stopped as too high, so its top is no saddle, and one to no well ends under 0.05 eV below its top. band's_warnings are the program's own codes. estimated_change_at_a_relaxed_volume_eV comes from the pressures and the bulk modulus, and isn't included in any value.", "lab_check": "This missed its check. It rests on three loose measurements of Cu's activation energy, with a mark of 25% on average. The last probably includes the energy of solution, and our mean top over the element is 58% under it. We found no value that we could use for amorphous Ta–N, Ta–Si–N, Ti–Si–N, W–N or a carbide. In 32 scored cases in metallic glasses the same barrier was on average 53% off, and too low in all. So these single hops' barriers and rates shouldn't be taken for those of long-range diffusion. No solution energy was checked.", "known_errors": "Sites differ, so in nitrides and carbides a case's mean solution energy has a standard error of about 0.24 eV (34% of its typical size), and its mean barrier one of 0.23 eV (18%). In other hosts those are 0.16 eV (26%) and 0.18 eV (16%). A missed path leaves a barrier too high, and a missed site leaves a solution energy too high and usually its barrier too low. A settling of the glass that no run exposed counts as binding, and leaves a solution energy too low. The later rounds of the search lowered the first round's top by over 0.1 eV in 161 of 791 voids. In 5% of hops the motion across the top is chiefly the host's, so the barrier of the guest's own step may differ. In 15 cases, a search twice as hard from another seed moved 90 solution energies by a mean of 0.24 eV (31% of their mean size): 22 down and 14 up by over 0.1 eV, and at worst by 2.0. It moved 88 barriers by a mean of 0.29 eV (22% of their mean size): 22 down and 24 up by over 0.1 eV, and at worst by 2.5. It moved those 15 cases' mean barriers by a mean of 0.16 eV (12% of their mean size). Going from the one k-point to the mesh moved 1309 barriers of voids and vacancies by a mean of 0.05 eV (5% of their mean size), and a 3×3×3 mesh then moved 16 voids' barriers by a mean of 0.02 eV (1% of their mean size). VASP's r²SCAN, on the same structures, differed from 23 barriers by a mean of 0.005 eV (0.5% of their mean size). The test of a top's order left 13 voids' barriers unchanged, 12 of them in metallic glasses. Three more, in trial cells of nitrides, gave no comparison, as the repeat found a lower start. No larger cell was tried.", "the_host": {"cells": "3 periodic cells with no surface, chosen from four or five for a low energy and no strong Bragg peak, though so small a cell can be partly ordered or demixed. Learned potentials quenched them from the melt (NEP89, under 1 GPa, at about 400 K/ps; PET-MAD-S 1.6 at about 200 K/ps), with springs to keep hot anions from pairing. The learned PET-MAD-S 1.6 annealed each briefly and kept whichever of 430 or more local disturbances, swaps of unlike atoms among them, lowered it, and r²SCAN relaxed it to about zero stress. Such a glass can still settle further, and a deposited film can be more porous, less pure or crystalline.", "atoms_in_a_cell": {"Al": 18, "N": 60, "Ti": 42}, "in_r²SCAN_without_spin": {"density_g_cm3": 4.16, "one_cell's_rough_bulk_modulus_GPa": 170, "states_at_the_Fermi_level_per_eV_and_atom": 0.29, "mean_Bader_charges_e": {"Al": 2.34, "N": -1.94, "Ti": 1.77}}}, "over_the_voids": {"solution_energy_eV": {"count": 6, "mean": {"r²SCAN": 1.43, "PBEsol": 0.74, "RPBE": 1.45}, "r²SCAN's_range": [0.48, 2.63], "r²SCAN's_standard_error": 0.36, "methods'_agreement_beyond_0.05_eV": {"on_each_member's_sign": {"agree": 4, "disagree": 2}, "on_each_pair's_order": {"agree": 14, "disagree": 1}}}, "barrier_eV": {"count": 6, "mean": {"r²SCAN": 2.02, "PBEsol": 2.12, "RPBE": 1.85}, "r²SCAN's_range": [0.58, 3.05], "r²SCAN's_standard_error": 0.4, "methods'_agreement_beyond_0.05_eV": {"on_each_member's_sign": {"agree": 6, "disagree": 0}, "on_each_pair's_order": {"agree": 14, "disagree": 0, "too_close_to_tell": 1}}}, "top_over_the_element_eV": {"count": 6, "mean": {"r²SCAN": 3.44, "PBEsol": 2.86, "RPBE": 3.3}, "r²SCAN's_range": [2.6, 4.24], "r²SCAN's_standard_error": 0.24, "methods'_agreement_beyond_0.05_eV": {"on_each_member's_sign": {"agree": 6, "disagree": 0}, "on_each_pair's_order": {"agree": 13, "disagree": 2}}}}, "voids": [{"cell": 1, "solution_energy_eV": {"r²SCAN": 2.02, "PBEsol": 1.51, "RPBE": 2.18}, "barrier_eV": {"r²SCAN": 0.58, "PBEsol": 0.57, "RPBE": 0.53}, "top_over_the_element_eV": {"r²SCAN": 2.6, "PBEsol": 2.08, "RPBE": 2.71}, "end_over_start_eV": {"r²SCAN": 0.37, "PBEsol": 0.22, "RPBE": 0.15}, "log10_of_the_hop's_rate_per_s": {"100 °C": {"r²SCAN": 5.0, "PBEsol": 5.1, "RPBE": 5.8, "spread": 0.8}, "400 °C": {"r²SCAN": 8.8, "PBEsol": 8.8, "RPBE": 9.2, "spread": 0.4}}, "in_r²SCAN": {"start's_distance_from_the_void_Å": 1.1, "at_the_start": {"neighbours": {"Al": {"count": 1, "shortest_Å": 3.0, "mean_Å": 3.0}, "N": {"count": 5, "shortest_Å": 2.13, "mean_Å": 2.25}, "Ti": {"count": 5, "shortest_Å": 2.49, "mean_Å": 2.73}}, "charge_e": 0.94, "volume_Å³": 15.3, "moment_μB": 0.0, "atoms_near": "N 1.41 1.52 0.50; N 1.22 -1.10 1.49; N 0.81 -1.22 -1.66; N -1.21 1.34 -1.33; N -1.41 -2.01 -0.01; Ti 2.18 0.29 -1.18; Ti 0.58 -2.47 0.19; Ti 0.28 2.43 -0.95; Ti 1.23 0.62 2.50; Al -0.98 -1.42 -2.46; N -0.43 1.77 2.52; Ti -3.05 -0.76 -0.13; N -3.04 -0.05 1.76"}, "host_atoms_displaced_over_1_Å_at_the_start": {}, "rise_in_the_cell's_pressure_on_insertion_GPa": -0.27, "estimated_change_at_a_relaxed_volume_eV": {"solution_energy": 0.01, "barrier": -0.01}, "at_the_top": {"neighbours": {"N": {"count": 5, "shortest_Å": 2.18, "mean_Å": 2.33}, "Ti": {"count": 6, "shortest_Å": 2.45, "mean_Å": 2.76}}, "charge_e": 0.74, "volume_Å³": 16.0, "moment_μB": 0.6, "cell's_moment_μB": 0.7, "moment's_size_in_each_method_μB": {"r²SCAN": 0.6, "PBEsol": 0.0, "RPBE": 0.2}, "atoms_near": "N 1.62 -1.07 0.99; N -0.96 1.31 -1.55; N 1.59 1.57 0.33; N -1.16 -1.98 -0.32; Ti 2.25 0.02 -0.96; Ti 0.80 -2.47 -0.19; N 1.15 -1.28 -2.04; Ti 1.44 0.62 2.19; Ti 0.55 2.38 -1.21; Ti -2.79 -0.74 -0.48; N -0.17 1.88 2.29; N -2.78 -0.03 1.42; Ti -1.48 0.46 2.79; Al -0.65 -1.42 -2.81"}, "moving_most_across_the_top": "the guest", "at_the_end": {"neighbours": {"Al": {"count": 1, "shortest_Å": 2.7, "mean_Å": 2.7}, "N": {"count": 4, "shortest_Å": 2.04, "mean_Å": 2.16}, "Ti": {"count": 7, "shortest_Å": 2.59, "mean_Å": 2.79}}, "charge_e": 0.64, "volume_Å³": 15.9, "moment_μB": 0.0, "cell's_moment_μB": 0.8}, "jump_Å": 2.17, "neighbours_left_behind": 7, "other_atoms_that_moved_over_1_Å": [], "band": [[0.0, 0.0], [0.2, 0.31], [0.4, 0.6], [0.8, 0.6], [1.1, 0.41], [1.5, 0.43], [1.7, 0.37], [1.9, 0.54], [2.2, 0.41]], "band's_warnings": ["neb_end_point"], "other_bands'_tops_eV": ["0.60", "0.79", "1.00", "1.79 (unfinished)"], "moved_with_spin": false, "rise_in_the_cell's_pressure_from_start_to_top_GPa": 0.34}}, {"cell": 1, "doubts": ["Some of these results are doubtful; see the notes after them."], "solution_energy_eV": {"r²SCAN": 0.97, "PBEsol": 0.54, "RPBE": 0.97}, "barrier_eV": {"r²SCAN": 2.04, "PBEsol": 2.29, "RPBE": 2.01}, "top_over_the_element_eV": {"r²SCAN": 3.01, "PBEsol": 2.83, "RPBE": 2.98}, "end_over_start_eV": {"r²SCAN": 1.09, "PBEsol": 1.36, "RPBE": 1.15}, "log10_of_the_hop's_rate_per_s": {"100 °C": {"r²SCAN": -14.7, "PBEsol": -18.0, "RPBE": -14.2, "spread": 3.8}, "400 °C": {"r²SCAN": -2.1, "PBEsol": -4.0, "RPBE": -1.9, "spread": 2.1}}, "host_settled_by_eV": {"r²SCAN": 0.12}, "in_r²SCAN": {"start's_distance_from_the_void_Å": 1.2, "at_the_start": {"neighbours": {"Al": {"count": 3, "shortest_Å": 2.52, "mean_Å": 2.83}, "N": {"count": 5, "shortest_Å": 2.12, "mean_Å": 2.22}, "Ti": {"count": 6, "shortest_Å": 2.61, "mean_Å": 3.04}}, "charge_e": 0.62, "volume_Å³": 16.8, "moment_μB": 0.3, "cell's_moment_μB": 0.4, "moment's_size_in_each_method_μB": {"r²SCAN": 0.3, "PBEsol": 0.0, "RPBE": 0.0}, "atoms_near": "N 0.90 1.48 1.23; N 2.02 -0.70 0.17; N -2.03 -0.66 -0.53; N -0.96 1.63 -1.20; N -0.12 -1.35 1.98; Al -1.87 -0.78 1.50; Ti 2.23 0.96 -0.95; Al 0.02 0.97 -2.63; Ti 1.45 -2.43 -0.74; Ti -1.07 -1.95 -1.92; Ti 0.35 0.41 2.92; Al -2.73 0.96 -1.27; Ti 1.95 -1.76 1.93; N -1.88 0.49 2.78; Ti -0.58 -3.26 1.21; Al -0.98 3.38 -0.63"}, "host_atoms_displaced_over_1_Å_at_the_start": {}, "rise_in_the_cell's_pressure_on_insertion_GPa": 1.29, "estimated_change_at_a_relaxed_volume_eV": {"solution_energy": -0.04, "barrier": -0.07}, "at_the_top": {"neighbours": {"Al": {"count": 3, "shortest_Å": 2.72, "mean_Å": 2.94}, "N": {"count": 3, "shortest_Å": 2.21, "mean_Å": 2.24}, "Ti": {"count": 3, "shortest_Å": 2.43, "mean_Å": 2.54}}, "charge_e": 0.3, "volume_Å³": 18.9, "moment_μB": 1.0, "cell's_moment_μB": 2.0, "moment's_size_in_each_method_μB": {"r²SCAN": 1.0, "PBEsol": 0.0, "RPBE": 0.6}, "atoms_near": "N -2.11 -0.46 0.46; N 1.81 -0.64 1.11; N -1.18 1.88 -0.52; Ti -1.17 -1.93 -0.88; Ti 2.10 1.18 0.31; Al -0.19 1.76 -2.06; Ti 1.33 -2.39 0.31; N 1.68 1.88 -1.54; N 0.90 1.63 2.34; Al -1.73 -0.59 2.37; Al -2.87 1.10 -0.36; N -0.14 -1.24 3.15; Al 1.35 -1.96 -2.49; N -1.32 0.81 -3.17; N 0.41 -3.33 -1.24"}, "moving_most_across_the_top": "the guest", "at_the_end": {"neighbours": {"Al": {"count": 2, "shortest_Å": 2.61, "mean_Å": 2.62}, "N": {"count": 3, "shortest_Å": 2.12, "mean_Å": 2.2}, "Ti": {"count": 6, "shortest_Å": 2.58, "mean_Å": 2.91}}, "charge_e": -0.21, "volume_Å³": 20.1, "moment_μB": 0.3, "cell's_moment_μB": 0.2, "moment's_size_in_each_method_μB": {"r²SCAN": 0.3, "PBEsol": 0.0, "RPBE": 0.0}}, "jump_Å": 2.79, "neighbours_left_behind": 9, "other_atoms_that_moved_over_1_Å": ["Al 1.9"], "band": [[0.0, 0.0], [0.1, 0.06], [0.1, 0.23], [0.6, 1.44], [1.1, 2.09], [1.3, 1.76], [1.6, 1.84], [2.0, 1.34], [2.2, 1.37], [2.6, 1.28], [2.8, 1.18]], "other_bands'_tops_eV": ["2.09", "2.09", "2.26", "2.25 (unfinished)"], "moved_with_spin": false, "rise_in_the_cell's_pressure_from_start_to_top_GPa": 0.86}, "notes_on_the_results": {"doubts": ["The guest's searched moment is over 1 μB from its moment under the settings in which the atoms were moved."]}}, {"cell": 2, "solution_energy_eV": {"r²SCAN": 2.63, "PBEsol": 1.93, "RPBE": 2.59}, "barrier_eV": {"r²SCAN": 1.2, "PBEsol": 1.18, "RPBE": 0.99}, "top_over_the_element_eV": {"r²SCAN": 3.82, "PBEsol": 3.11, "RPBE": 3.57}, "end_over_start_eV": {"r²SCAN": 0.06, "PBEsol": -0.09, "RPBE": -0.07}, "log10_of_the_hop's_rate_per_s": {"100 °C": {"r²SCAN": -3.3, "PBEsol": -3.1, "RPBE": -0.4, "spread": 2.9}, "400 °C": {"r²SCAN": 4.2, "PBEsol": 4.3, "RPBE": 5.8, "spread": 1.6}}, "in_r²SCAN": {"start's_distance_from_the_void_Å": 0.8, "at_the_start": {"neighbours": {"Al": {"count": 3, "shortest_Å": 2.61, "mean_Å": 2.83}, "N": {"count": 6, "shortest_Å": 2.16, "mean_Å": 2.29}, "Ti": {"count": 6, "shortest_Å": 2.52, "mean_Å": 2.94}}, "charge_e": 0.99, "volume_Å³": 13.3, "moment_μB": 0.0, "cell's_moment_μB": 2.0, "atoms_near": "N -0.11 -1.19 -1.80; N -0.68 1.90 -0.96; N 2.07 0.51 -0.73; N 0.36 -2.03 0.95; N -2.18 -0.70 0.38; N -0.77 1.49 1.82; Ti 1.75 -1.56 -0.94; Ti -1.16 -2.23 -0.34; Al -2.33 1.07 -0.50; Al 0.02 2.69 0.63; Ti 1.02 1.51 -2.15; Ti 2.58 0.12 1.15; Al -0.06 -1.49 2.73; N 1.36 -0.30 2.86; N 1.92 2.35 1.34; Ti -2.53 0.59 2.18; Ti 0.95 1.67 2.96; N -2.84 0.27 -2.11"}, "host_atoms_displaced_over_1_Å_at_the_start": {}, "rise_in_the_cell's_pressure_on_insertion_GPa": 0.73, "estimated_change_at_a_relaxed_volume_eV": {"solution_energy": -0.01, "barrier": -0.05}, "at_the_top": {"neighbours": {"Al": {"count": 3, "shortest_Å": 2.36, "mean_Å": 2.78}, "N": {"count": 4, "shortest_Å": 2.09, "mean_Å": 2.13}, "Ti": {"count": 6, "shortest_Å": 2.55, "mean_Å": 2.95}}, "charge_e": 0.63, "volume_Å³": 16.6, "moment_μB": 0.1, "cell's_moment_μB": 0.6, "atoms_near": "N 0.91 -1.80 -0.54; N 1.66 0.11 1.29; N -0.56 2.02 0.48; N -1.94 -0.30 -0.95; Al 0.98 -1.69 1.32; Ti -0.72 -1.76 -1.70; Ti -2.42 1.10 0.84; N -1.65 -0.52 2.31; Al -1.80 1.40 -1.80; Ti 1.21 2.11 1.60; Ti 2.90 0.65 -0.28; Al 0.40 2.94 -0.85; Ti 1.97 -0.93 -2.26; Ti -2.85 -1.66 0.38; N 0.22 -0.86 -3.23; N -0.32 2.33 -2.46; N 2.20 2.72 -0.07"}, "moving_most_across_the_top": "Al, 2.4 Å from the guest", "at_the_end": {"neighbours": {"Al": {"count": 1, "shortest_Å": 2.9, "mean_Å": 2.9}, "N": {"count": 5, "shortest_Å": 2.01, "mean_Å": 2.09}, "Ti": {"count": 5, "shortest_Å": 2.62, "mean_Å": 2.95}}, "charge_e": 1.57, "volume_Å³": 13.5, "moment_μB": 0.5, "cell's_moment_μB": 1.7, "moment's_size_in_each_method_μB": {"r²SCAN": 0.5, "PBEsol": 0.0, "RPBE": 0.2}}, "jump_Å": 2.22, "neighbours_left_behind": 7, "other_atoms_that_moved_over_1_Å": ["Al 2.2", "Ti 1.4"], "band": [[0.0, 0.0], [0.1, 0.25], [0.7, 0.81], [1.1, 0.46], [1.2, 0.82], [1.4, 1.17], [1.8, 0.94], [2.0, 0.9], [2.1, 0.91], [2.2, 0.37], [2.2, 0.11]], "other_bands'_tops_eV": ["1.51 (unfinished)", "1.56 (unfinished)", "1.80 (unfinished)", "1.82 (unfinished)", "2.03 (unfinished)"], "moved_with_spin": false, "rise_in_the_cell's_pressure_from_start_to_top_GPa": 0.87}}, {"cell": 2, "solution_energy_eV": {"r²SCAN": 1.94, "PBEsol": 0.93, "RPBE": 1.77}, "barrier_eV": {"r²SCAN": 2.29, "PBEsol": 2.45, "RPBE": 2.1}, "top_over_the_element_eV": {"r²SCAN": 4.24, "PBEsol": 3.38, "RPBE": 3.87}, "end_over_start_eV": {"r²SCAN": 2.08, "PBEsol": 2.25, "RPBE": 1.93}, "log10_of_the_hop's_rate_per_s": {"100 °C": {"r²SCAN": -18.1, "PBEsol": -20.2, "RPBE": -15.5, "spread": 4.7}, "400 °C": {"r²SCAN": -4.0, "PBEsol": -5.2, "RPBE": -2.6, "spread": 2.6}}, "in_r²SCAN": {"start's_distance_from_the_void_Å": 3.3, "at_the_start": {"neighbours": {"Al": {"count": 3, "shortest_Å": 2.77, "mean_Å": 2.88}, "N": {"count": 6, "shortest_Å": 2.1, "mean_Å": 2.25}, "Ti": {"count": 6, "shortest_Å": 2.66, "mean_Å": 2.84}}, "charge_e": null, "moment_μB": 0.0, "cell's_moment_μB": 0.2, "atoms_near": "N -0.89 1.68 0.88; N 0.50 -2.10 -0.01; N 1.82 0.20 1.17; N -1.87 -0.48 -1.17; N 0.65 0.97 -1.96; N -1.26 -0.86 2.06; Ti 2.17 1.38 -0.66; Ti 2.37 -1.31 -0.21; Ti -0.37 2.56 -0.89; Ti 0.94 1.89 1.77; Al -2.58 -0.82 0.57; Al -1.14 0.62 -2.50; Ti -1.00 -2.37 -1.54; Al -1.43 0.93 2.54; Ti -0.83 -2.73 1.36; N 1.38 3.06 0.21; N 0.52 -2.00 -2.88"}, "host_atoms_displaced_over_1_Å_at_the_start": {"N": 4, "Ti": 1}, "rise_in_the_cell's_pressure_on_insertion_GPa": 0.24, "estimated_change_at_a_relaxed_volume_eV": {"solution_energy": 0.0, "barrier": -0.02}, "at_the_top": {"neighbours": {"Al": {"count": 3, "shortest_Å": 2.5, "mean_Å": 2.63}, "N": {"count": 5, "shortest_Å": 1.95, "mean_Å": 2.26}, "Ti": {"count": 4, "shortest_Å": 2.69, "mean_Å": 3.01}}, "charge_e": null, "moment_μB": 0.0, "cell's_moment_μB": 0.2, "atoms_near": "N -0.26 -0.18 -1.93; N 0.84 1.84 0.45; N 0.44 -0.57 2.00; Al -2.31 -0.87 0.43; N -0.93 -2.35 -0.13; Al 0.29 1.27 2.25; N 1.91 -1.75 -0.32; Ti 0.75 -2.34 1.09; Al -2.01 1.72 0.86; Ti 0.65 -2.04 -1.96; Ti -2.14 0.44 -2.12; Al 0.69 1.01 -2.97; Ti 1.33 2.87 -1.24; N -3.26 -0.95 -1.18"}, "moving_most_across_the_top": "Al, 2.5 Å from the guest", "at_the_end": {"neighbours": {"Al": {"count": 3, "shortest_Å": 2.65, "mean_Å": 2.72}, "N": {"count": 4, "shortest_Å": 1.91, "mean_Å": 2.18}, "Ti": {"count": 5, "shortest_Å": 2.62, "mean_Å": 3.06}}, "charge_e": 0.18, "volume_Å³": 19.3, "moment_μB": 0.0, "cell's_moment_μB": 0.3}, "jump_Å": 2.26, "neighbours_left_behind": 8, "other_atoms_that_moved_over_1_Å": ["Al 2.3", "Al 1.8", "Ti 1.1"], "band": [[0.0, 0.0], [0.0, 0.08], [0.1, 0.12], [0.2, 0.85], [0.3, 0.88], [0.5, 1.08], [0.8, 1.57], [1.4, 2.03], [1.8, 2.21], [2.0, 2.16], [2.3, 2.03]], "other_bands'_tops_eV": ["3.30 (unfinished)", "3.78 (unfinished)", "3.78 (unfinished)", "2.54 (unfinished)"], "moved_with_spin": false, "rise_in_the_cell's_pressure_from_start_to_top_GPa": 0.7}}, {"cell": 3, "solution_energy_eV": {"r²SCAN": 0.48, "PBEsol": -0.12, "RPBE": 0.46}, "barrier_eV": {"r²SCAN": 2.94, "PBEsol": 2.69, "RPBE": 2.72}, "top_over_the_element_eV": {"r²SCAN": 3.42, "PBEsol": 2.58, "RPBE": 3.18}, "end_over_start_eV": {"r²SCAN": 2.44, "PBEsol": 2.14, "RPBE": 2.28}, "log10_of_the_hop's_rate_per_s": {"100 °C": {"r²SCAN": -26.9, "PBEsol": -23.5, "RPBE": -23.8, "spread": 3.4}, "400 °C": {"r²SCAN": -8.9, "PBEsol": -7.0, "RPBE": -7.2, "spread": 1.9}}, "in_r²SCAN": {"start's_distance_from_the_void_Å": 2.2, "at_the_start": {"neighbours": {"N": {"count": 3, "shortest_Å": 2.01, "mean_Å": 2.14}, "Ti": {"count": 8, "shortest_Å": 2.48, "mean_Å": 2.92}}, "charge_e": 0.4, "volume_Å³": 19.0, "moment_μB": 0.0, "cell's_moment_μB": 1.1, "atoms_near": "N 0.50 1.91 -0.39; N -1.51 -1.36 -0.64; N 1.71 -0.71 1.31; Ti 0.31 0.13 2.46; Ti -2.66 0.37 -0.10; Ti 2.37 1.24 0.85; Ti 2.45 -1.46 -0.31; Ti -0.07 -2.54 -1.39; Ti -0.38 2.54 1.46; N 1.61 -1.49 -2.27; Ti -1.68 2.52 -1.12; N -2.42 0.87 -2.03; N 1.06 -3.20 0.15; Ti 0.93 -2.58 2.00; N -2.39 2.28 0.90; Al 0.96 2.57 -2.07; N 1.40 1.95 2.49; N 3.42 0.43 -0.82; Al -2.82 -2.13 0.50"}, "host_atoms_displaced_over_1_Å_at_the_start": {"N": 1, "Ti": 1}, "rise_in_the_cell's_pressure_on_insertion_GPa": 0.75, "estimated_change_at_a_relaxed_volume_eV": {"solution_energy": -0.02, "barrier": -0.01}, "at_the_top": {"neighbours": {"Al": {"count": 3, "shortest_Å": 2.69, "mean_Å": 2.83}, "N": {"count": 5, "shortest_Å": 2.13, "mean_Å": 2.36}, "Ti": {"count": 6, "shortest_Å": 2.54, "mean_Å": 2.84}}, "charge_e": 0.57, "volume_Å³": 16.9, "moment_μB": 0.3, "cell's_moment_μB": 0.4, "moment's_size_in_each_method_μB": {"r²SCAN": 0.3, "PBEsol": 0.0, "RPBE": 0.0}, "atoms_near": "N 0.26 1.85 1.02; N 1.11 -0.66 1.80; N -0.24 -0.52 -2.30; N -1.38 -1.92 0.25; Ti 2.15 0.98 0.93; Ti -1.70 1.83 0.60; N -1.76 0.26 2.02; Al -1.75 -1.31 -1.57; Ti -1.30 1.27 -2.03; Al -0.04 -2.26 1.64; N -2.71 0.16 -0.82; Ti 2.27 -1.69 0.19; Ti 0.07 0.84 2.87; Al -2.79 -0.75 0.84; N 3.28 0.11 -0.39; Ti 0.96 3.21 -0.43; N -0.99 3.19 -1.09; N 1.09 -3.35 0.68"}, "moving_most_across_the_top": "the guest", "at_the_end": {"neighbours": {"Al": {"count": 3, "shortest_Å": 2.63, "mean_Å": 2.66}, "N": {"count": 5, "shortest_Å": 2.18, "mean_Å": 2.21}, "Ti": {"count": 5, "shortest_Å": 2.45, "mean_Å": 2.76}}, "charge_e": 0.8, "volume_Å³": 15.3, "moment_μB": 0.0, "cell's_moment_μB": 0.5}, "jump_Å": 2.83, "neighbours_left_behind": 8, "other_atoms_that_moved_over_1_Å": [], "band": [[0.0, 0.0], [0.0, 0.11], [0.1, 0.4], [0.3, 1.44], [0.8, 2.21], [1.2, 2.59], [1.6, 2.69], [2.0, 2.92], [2.4, 2.95], [2.8, 2.48]], "other_bands'_tops_eV": ["2.96", "3.53 (unfinished)", "3.61 (unfinished)", "3.69 (unfinished)", "3.73 (unfinished)"], "moved_with_spin": false, "rise_in_the_cell's_pressure_from_start_to_top_GPa": 0.19}}, {"cell": 3, "solution_energy_eV": {"r²SCAN": 0.52, "PBEsol": -0.33, "RPBE": 0.72}, "barrier_eV": {"r²SCAN": 3.05, "PBEsol": 3.52, "RPBE": 2.74}, "top_over_the_element_eV": {"r²SCAN": 3.57, "PBEsol": 3.19, "RPBE": 3.46}, "end_over_start_eV": {"r²SCAN": 1.97, "PBEsol": 2.38, "RPBE": 1.91}, "log10_of_the_hop's_rate_per_s": {"100 °C": {"r²SCAN": -28.3, "PBEsol": -34.6, "RPBE": -24.1, "spread": 10.5}, "400 °C": {"r²SCAN": -9.7, "PBEsol": -13.2, "RPBE": -7.3, "spread": 5.9}}, "in_r²SCAN": {"start's_distance_from_the_void_Å": 2.4, "at_the_start": {"neighbours": {"Al": {"count": 1, "shortest_Å": 3.0, "mean_Å": 3.0}, "N": {"count": 6, "shortest_Å": 1.92, "mean_Å": 2.12}, "Ti": {"count": 7, "shortest_Å": 2.57, "mean_Å": 3.05}}, "charge_e": 1.77, "volume_Å³": 11.3, "moment_μB": 0.1, "cell's_moment_μB": 0.5, "atoms_near": "N -1.12 0.37 1.52; N 1.64 -1.22 0.38; N -1.33 1.01 -1.25; N 1.06 1.64 0.81; N -1.14 -1.74 -0.47; N 1.57 0.75 -1.63; Ti 0.16 2.38 -0.96; Ti 0.22 -2.63 0.57; Ti 2.71 0.47 0.18; Ti -2.47 -0.65 -1.43; Al -0.11 1.82 2.39; N 0.27 -2.15 2.53; Ti -0.71 1.00 -3.14; Ti -3.06 0.04 1.54; Al -0.86 -0.82 3.24; Ti 2.24 -1.47 2.35"}, "host_atoms_displaced_over_1_Å_at_the_start": {"Ti": 2}, "rise_in_the_cell's_pressure_on_insertion_GPa": -0.79, "estimated_change_at_a_relaxed_volume_eV": {"solution_energy": -0.01, "barrier": -0.03}, "at_the_top": {"neighbours": {"Al": {"count": 2, "shortest_Å": 2.56, "mean_Å": 2.7}, "N": {"count": 4, "shortest_Å": 1.87, "mean_Å": 2.22}, "Ti": {"count": 4, "shortest_Å": 2.5, "mean_Å": 2.8}}, "charge_e": 0.26, "volume_Å³": 21.0, "moment_μB": 0.0, "atoms_near": "N 0.13 -0.64 1.75; N 0.49 -0.29 -1.86; N -0.11 -2.43 -0.32; Ti 1.78 1.16 -1.32; Ti -1.61 -1.48 1.24; Al -1.45 1.29 -1.68; N 2.44 0.60 0.69; Ti -0.96 -1.65 -1.91; Al 1.46 0.75 2.31; N 0.00 1.91 2.71; Ti -1.61 2.54 1.76"}, "moving_most_across_the_top": "the guest", "at_the_end": {"neighbours": {"Al": {"count": 2, "shortest_Å": 2.48, "mean_Å": 2.53}, "N": {"count": 3, "shortest_Å": 2.07, "mean_Å": 2.19}, "Ti": {"count": 5, "shortest_Å": 2.45, "mean_Å": 2.83}}, "charge_e": -0.14, "volume_Å³": 21.1, "moment_μB": 0.0}, "jump_Å": 2.71, "neighbours_left_behind": 8, "other_atoms_that_moved_over_1_Å": [], "band": [[0.0, 0.0], [0.0, 0.03], [0.1, 0.25], [0.3, 0.53], [0.7, 1.81], [1.3, 2.91], [1.8, 3.08], [2.3, 2.53], [2.5, 2.14], [2.7, 2.0], [2.7, 2.01]], "band's_warnings": ["neb_end_point"], "other_bands'_tops_eV": ["3.09", "3.10", "3.26", "3.63 (unfinished)", "3.71 (unfinished)"], "moved_with_spin": false, "rise_in_the_cell's_pressure_from_start_to_top_GPa": 2.1}}], "run_times": ["a search for paths on the learned potential PET-MAD-S 1.6 (121 atoms): 9,617 s on 16 vCPUs (AMD EPYC).", "r²SCAN relaxations and elastic bands in our DFT code, for a guest in a void, 12 runs (121 atoms): 53 to 128 s each on one H200.", "searches for saddles and their ends with a learned potential, and not DFT, 6 runs (121 atoms): 47 to 200 s each on one shared H100.", "searches for lower electronic states, and single points in r²SCAN, PBEsol and RPBE, in our DFT code, 9 runs (120 to 121 atoms): 34 to 163 s each on one H200.", "r²SCAN relaxation of an element's crystal in our DFT code (1 atoms): 9 s on 8 vCPUs (AMD EPYC).", "PBEsol relaxation of an element's crystal in our DFT code (1 atoms): 7 s on 8 vCPUs (AMD EPYC).", "RPBE relaxation of an element's crystal in our DFT code (1 atoms): 6 s on 8 vCPUs (AMD EPYC).", "searches for lower electronic states, and single points in r²SCAN, PBEsol and RPBE, in our DFT code (120 atoms): 42 s on one H100."]}